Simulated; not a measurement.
{"property": "adsorption energy", "adsorbate": "CF3COOH", "adsorbate_name": "trifluoroacetic acid", "adsorbate_formula": "C2HF3O2", "surface": "bare α-MoO₃(010)", "series": ["Adsorption of the carboxylic acids, RCOOH, on bare α-MoO₃(010), changing the group R", "Adsorption of CF3COOH on bare oxides, changing the oxide"], "definition": "The energy of the slab with one adsorbate, less those of the relaxed clean slab and the free adsorbate, so that a negative one means binding. It has no zero-point, thermal or spin–orbit term.", "method": "Plane-wave PAW DFT, with a dipole correction and Gaussian smearing of 0.01 eV, extrapolated to none. r²SCAN+rVV10 relaxed the slabs at a cutoff of 570 eV with a shifted 2×2 mesh. rev-vdW-DF2, RPBE-D3, HSE06-D3 and ωB97M-V are self-consistent single points on those structures, at 510 eV (570 for ωB97M-V). D3 is the dftd3 library's, with zero damping for RPBE and Becke–Johnson damping for HSE06. The free adsorbate is in a box, at Γ. The DFT code's cutoffs are the middle of a smooth edge, and its single points have its search for lower electronic states. The slab's runs have no spin, and that with the adsorbate was tested for a magnetic state.", "slab": "The slab was cut from the bulk crystal, with one double layer of octahedra, of which the lower Mo and two in three of their O are held. Its cell has 54 O and 18 Mo, and one adsorbate on one side, which is 0.77 per nm².", "search": "The learned potential PET-MAD with D3 and another learned potential proposed poses from 240 starts and 48 further moves. DFT took a few steps in 10 trials, and went on to relax 5. The search was for the whole molecule, and didn't look for its reactions, whose products may lie much lower. Starts were put in contact, so a barrier may lie between the gas and a structure here.", "known_errors": "Against 25 measured energies of small molecules on bare MgO, TiO₂ and ZnO, r²SCAN+rVV10 passed our check. It missed them by 0.12 eV on average (20% of their mean), always binding too strongly, and changes between like cases by 0.08 eV (23%). The other methods' errors in the energies were 9% in rev-vdW-DF2, 17% in RPBE-D3, 24% in HSE06-D3 and 19% in ωB97M-V. None of those adsorbates had F, so this case counts as unchecked. In 76 adsorptions of molecules on silicon and, less often, its oxide and nitride, mostly weak ones, the mean differences from our values corrected to CCSD(T) were 8% (0.05 eV) for r²SCAN+rVV10, 10% for rev-vdW-DF2, 12% for ωB97M-V, 15% for RPBE-D3 and 17% for HSE06-D3. In 70 random cases, two searches that were at least as thorough as this one differed by over 0.05 eV in five (by up to 1.2 eV, or about 50%), and in a sixth only one of them found a minimum with the molecule whole. So a lower structure is missed in a few per cent or more. In 25 cases, 1.3 to 2 times the area moved the energy by 0.02 eV on average (1%), and 0.19 at most. In 27 cases on nine crystalline faces, a slab half as thick again moved it by 0.01 eV on average (1%) and 0.08 at most, but on rutile TiO₂(110) the thickness moved it by up to 0.3 eV (12%).", "notes": ["The face's indices are those of the setting Pbnm. The slab is one sheet, which is too thin for a step that removes Mo."], "adsorption_energy_eV": {"r²SCAN+rVV10": -0.52, "rev-vdW-DF2": -0.37, "RPBE-D3": -0.3, "HSE06-D3": -0.4, "ωB97M-V": -0.49}, "agreement": "The 5 functionals agree on the sign. They span 0.22 eV, or 42% of r²SCAN+rVV10's value.", "log10_of_the_desorption_rate_per_s": {"about": "Only an estimate, which takes the binding energy for the barrier. Its prefactor of 1e16 per second is assumed, and could be off by two or three powers of ten. Each 0.1 eV of error in the energy is about another, and r²SCAN+rVV10 mostly binds too strongly, so the true rate is probably higher, and may lie outside the range. A reaction may come first.", "150 °C": {"r²SCAN+rVV10": 10, "range_over_the_functionals": [10, 12]}, "300 °C": {"r²SCAN+rVV10": 11, "range_over_the_functionals": [11, 13]}}, "in_r²SCAN+rVV10": {"geometry": {"about": "A bond here is a distance within 0.4 Å of the sum of two covalent radii, or 0.3 Å with H.", "binding": "No atom of it is within bonding distance of the surface. It donates 1 hydrogen bond.", "hydrogen_bonds_ang": [{"adsorbate O–H···O": 1.82}], "height_of_its_lowest_O_over_the_outermost_O_ang": 0.55, "its_most_changed_bonds_free_and_adsorbed_ang": {"C–O": [[1.335, 1.317], [1.194, 1.204]], "O–H": [[0.969, 0.981]], "C–F": [[1.326, 1.338], [1.34, 1.33], [1.34, 1.337]]}, "largest_move_in_the_slab_but_for_H_ang": {"O": 0.17}, "shortest_distance_to_its_periodic_images_ang": 8.16}, "parts_of_the_energy_eV": {"straining_the_slab": 0.06, "straining_the_adsorbate": 0.03, "joining_the_two_in_those_shapes": -0.61}, "rVV10's_term_within_the_whole_eV": -0.25, "bader_charges_e": {"net_on_the_adsorbate's_atoms": 0.0, "at_its_closest_bonds_before_and_after": {"adsorbate H (which had bonds to 1 O)": [0.61, 0.64], "surface O (which had bonds to 1 Mo)": [-0.7, -0.78]}}, "dipole_of_the_free_adsorbate_debye": 2.21, "shift_of_the_vacuum_level_on_adsorption_eV": 0.0, "other_relaxed_structures": [{"binding": "No atom of it is within bonding distance of the surface, and it has no ordinary hydrogen bond.", "energy_from_the_same_zero_eV": -0.31}], "structure": {"about": "In Å, from the slab's nearest atom, with z along the outward normal.", "cell_ang": [[11.036, 0.0, 0.0], [0.0, 11.71, 0.0], [0.0, 0.0, 27.0]], "adsorbate": ["O 0.79 1.32 2.31", "C 1.67 2.09 1.72", "O 1.98 2.08 0.55", "C 2.34 3.09 2.70", "F 1.86 2.98 3.94", "F 3.65 2.86 2.72", "F 2.12 4.34 2.28", "H 0.41 0.73 1.62"], "nearest_atoms_of_the_slab": ["O 0.00 0.00 0.00", "O 0.00 4.03 0.02", "O 3.86 0.04 0.01", "O 3.93 4.08 0.01", "O 3.80 1.99 -1.84", "O 0.08 1.97 -1.83", "O 1.94 3.85 -2.13", "Mo 0.09 0.24 -1.66", "Mo 3.79 0.25 -1.64", "O 1.94 -0.04 -2.16", "Mo 3.80 4.16 -1.64", "Mo 0.10 4.16 -1.64"]}}, "orbital_levels_from_the_vacuum_eV": {"about": "A thin slab's edges differ from a thick crystal's, and may be those of either face. An empty level within 1.2 eV of the vacuum is left out.", "r²SCAN+rVV10": {"clean_slab_over_the_whole_zone": {"highest_filled": -8.9, "lowest_empty": -6.58}, "free_adsorbate": {"highest_filled": -7.88, "lowest_empty": -2.14}, "clean_slab_on_the_mesh": {"highest_filled": -9.01, "lowest_empty": -6.4}, "with_the_adsorbate_on_the_mesh": {"highest_filled": -8.2, "lowest_empty": -6.39, "shares_of_those_on_the_adsorbate": [0.95, 0.0]}}, "HSE06": {"clean_slab_over_the_whole_zone": {"highest_filled": -9.62, "lowest_empty": -6.35}, "free_adsorbate": {"highest_filled": -8.9, "lowest_empty": -1.68}, "clean_slab_on_the_mesh": {"highest_filled": -9.74, "lowest_empty": -6.15}, "with_the_adsorbate_on_the_mesh": {"highest_filled": -9.13, "lowest_empty": -6.16, "shares_of_those_on_the_adsorbate": [0.94, 0.0]}}}, "runs_below": "They are those on the slab with its adsorbate, and any that ran out of memory. The references' had like inputs, and are left out with their warnings. The first steps were stopped after six on purpose, which the DFT code can call a failure.", "run_times": ["relaxations with a learned potential, and not DFT (80 atoms): 27 s on one shared H100.", "search for poses with the learned potential PET-MAD-S 1.6.0 and D3 (80 atoms): 1,461 s on 16 vCPUs (AMD EPYC).", "r²SCAN+rVV10 first steps from several poses in the DFT code, 3 runs (80 atoms): 233 to 2,335 s each on 8 vCPUs (AMD EPYC, Intel Xeon).", "r²SCAN+rVV10 relaxation, 5 runs (80 atoms): 113 to 588 s each on 8 vCPUs (AMD EPYC, Intel Xeon).", "r²SCAN+rVV10 single point, 3 runs (80 atoms): 488 to 779 s each on 8 vCPUs (AMD EPYC, Intel Xeon).", "rev-vdW-DF2 and RPBE single points (80 atoms): 58 s on 8 vCPUs (AMD EPYC).", "run in the DFT code that needed more memory, 2 runs: 683 to 913 s each on 8 vCPUs (AMD EPYC).", "HSE06 single point (80 atoms): 582 s on 16 vCPUs (AMD EPYC).", "ωB97M-V single point (80 atoms): 2,467 s on 16 vCPUs (Intel Xeon)."]}